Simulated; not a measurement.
{"formula": "La2RhSi2", "space_group": "C2/m", "property": "electric field gradients and quadrupole couplings", "method": {"name": "r²SCAN", "program": "dft", "known_error": "In our tests on 74 crystals, 83 quadrupole couplings of various elements lay typically 10% from the measured ones, and within 25% four times in five, though small ones can be far off."}, "notes": ["The gradients are for atoms at rest. Vzz is the tensor's principal value of largest size. A coupling is the size of eQVzz/h, for the isotope's tabulated quadrupole moment Q (Stone, IAEA, INDC(NDS)-0833, 2021). A site's number counts its element's sites in the structure's order."], "caution": "Some of these results are doubtful; see the notes after them.", "values": {"sites": {"La1": {"Vzz_1e21_V_per_m2": -8.86, "asymmetry": 0.12, "Vzz_axis": "at 68° to its shortest bond (to Rh)", "isotope": "139La", "quadrupole_coupling_size_MHz": 44.1, "highest_NQR_line_MHz": 9.44}, "La2": {"Vzz_1e21_V_per_m2": -8.3, "asymmetry": 0.12, "Vzz_axis": "at 32° to its shortest bond (to Si)", "isotope": "139La", "quadrupole_coupling_size_MHz": 41.4, "highest_NQR_line_MHz": 8.85}, "Rh": {"Vzz_1e21_V_per_m2": 15.6, "asymmetry": 0.13}, "Si1": {"Vzz_1e21_V_per_m2": -1.42, "asymmetry": 0.78}, "Si2": {"Vzz_1e21_V_per_m2": 2.46, "asymmetry": 0.5}}}, "structure": {"cell": {"a": 11.211, "b": 4.256, "c": 11.078, "beta": 117.79}, "sites": [["La", "4i", 0.1058, 0, 0.397], ["La", "4i", 0.2884, 0, 0.8566], ["Rh", "4i", 0.4518, 0, 0.193], ["Si", "4i", 0.0376, 0, 0.9154], ["Si", "4i", 0.3984, 0, 0.3884]], "relaxed_in": "r²SCAN", "starting_structure": "a calculated one from the Alexandria database"}, "ground_state": {"method": "r²SCAN", "program": "dft", "energy_above_hull_meV_per_atom": 39, "magnetic_order": "none"}, "notes_on_the_results": {"notes": ["At Rh, Si1 and Si2, a coarser mesh of k-points may change the gradient by up to a quarter, or by 0.04 × 10²¹ V/m² where it is small."]}, "run_times": {"this_property": ["r²SCAN single point with electric field gradients, 2 runs (10 atoms): 22 s (960 k-points) and 31 s (1,800 k-points) on 16 vCPUs (AMD EPYC)."]}}